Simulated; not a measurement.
{"material": "amorphous Si₅₀Al₂₁La₁₇Sr₁₂ oxide", "nominal_atomic_percent": {"Al": 7.81, "La": 6.32, "O": 62.83, "Si": 18.59, "Sr": 4.46}, "how_its_cells_were_made": "The learned potential PET-MAD-S 1.6 cooled 6 melts of about 100 atoms (starting temperature 3200 to 4000 K) at 71 to 87 K/ps, with its pressure corrected to DFT's, to 45% of their starting temperature, and then to 300 K in a few ps. VASP, in r²SCAN+rVV10 without spin, then relaxed each glass's atoms and volume at 0 K. Springs kept the hot anions from pairing. So fast a quench leaves more disorder than a real glass has, and the composition may really crystallise or unmix.", "cell": "Number 2 of 6. One cell's values scatter about the glass's.", "atoms_in_the_cell": {"Al": 8, "La": 6, "O": 61, "Si": 18, "Sr": 4}, "structure": {"method": "A learned potential's quench, last relaxed in r²SCAN+rVV10 by our DFT code.", "cubic_cell_side_angstrom": 10.97, "positions_angstrom": {"Al": [[5.8, 6.2, 8.67], [9.99, 1.38, 4.59], [6.3, 2.65, 10.18], [3.78, 4.19, 9.11], [10.72, 9.47, 10.35], [6.34, 8.09, 0.24], [0.19, 6.5, 9.94], [4.57, 9.98, 8.81]], "La": [[4.59, 3.86, 1.84], [0.87, 2.15, 8.81], [8.94, 7.0, 5.21], [8.58, 10.9, 7.71], [2.5, 9.46, 6.07], [0.24, 7.87, 2.05]], "O": [[3.16, 1.93, 3.34], [3.22, 10.33, 4.2], [2.01, 3.63, 5.32], [8.23, 4.17, 4.3], [0.62, 8.76, 4.61], [7.08, 7.6, 1.79], [3.99, 10.47, 10.36], [4.51, 0.35, 7.71], [3.96, 6.02, 8.71], [7.68, 0.25, 2.04], [6.65, 5.02, 2.01], [2.68, 7.06, 6.58], [4.64, 8.16, 0.67], [10.14, 2.82, 3.24], [5.9, 1.87, 0.8], [1.47, 7.01, 8.96], [6.23, 7.01, 7.2], [10.77, 0.19, 3.49], [9.69, 5.66, 2.68], [9.8, 10.16, 0.78], [6.18, 9.42, 8.31], [2.17, 3.75, 1.56], [9.47, 2.04, 8.58], [4.26, 4.12, 4.18], [2.77, 0.02, 1.68], [8.38, 4.26, 7.49], [5.21, 0.23, 2.76], [7.89, 3.39, 10.48], [6.54, 3.15, 5.95], [10.67, 4.84, 4.85], [6.81, 6.76, 4.23], [2.17, 4.27, 9.91], [6.48, 2.42, 3.27], [8.25, 1.49, 4.88], [2.04, 0.75, 7.17], [5.07, 8.85, 5.78], [0.19, 4.29, 7.32], [7.23, 9.56, 0.01], [9.25, 8.9, 3.72], [7.67, 8.99, 6.18], [10.03, 5.24, 9.43], [9.69, 6.52, 7.19], [8.22, 0.88, 10.48], [2.42, 7.71, 2.27], [0.76, 5.86, 0.54], [3.48, 8.66, 8.37], [3.33, 2.84, 8.08], [5.8, 4.57, 8.02], [10.4, 2.56, 10.91], [1.41, 9.45, 0.05], [6.69, 2.21, 8.47], [10.25, 7.79, 10.69], [4.92, 3.72, 10.35], [10.29, 10.2, 8.86], [4.74, 6.61, 2.76], [9.94, 10.68, 5.73], [1.8, 0.99, 10.5], [6.59, 6.76, 10.09], [10.82, 2.28, 5.82], [4.01, 1.93, 5.74], [3.4, 5.82, 0.69]], "Si": [[3.34, 2.93, 4.68], [9.05, 2.29, 10.13], [3.57, 0.34, 3.03], [6.38, 1.21, 2.16], [0.47, 3.74, 5.8], [9.76, 5.07, 7.85], [2.85, 7.17, 8.18], [8.27, 10.62, 0.58], [2.03, 4.87, 0.44], [3.74, 7.19, 1.55], [2.55, 10.64, 0.07], [9.71, 4.33, 3.59], [7.38, 2.81, 4.61], [3.5, 1.47, 7.22], [6.91, 3.51, 7.5], [10.4, 9.84, 4.41], [6.24, 8.61, 6.88], [6.41, 6.44, 2.7]], "Sr": [[4.6, 6.21, 5.4], [0.75, 1.73, 1.71], [6.74, 9.42, 3.88], [8.47, 5.57, 0.41]]}}, "density": {"method": "The volume that VASP's r²SCAN+rVV10 gave after the learned potential's quench.", "known_error": "It was 4% from the measured density (root mean square) in 45 oxide glasses and dense films.", "g_per_cm3": 3.62}, "thermal_conductivity": {"method": "Calculated by the harmonic theory of Allen and Feldman, in r²SCAN+rVV10 without spin, by our plane-wave PAW DFT code. That relaxed the cell's atoms again at its volume, to 0.003 eV/Å, and found its force constants by perturbation theory, at 500 eV and Γ. They were interpolated to 4×4×4 wavevectors, with the long-ranged forces of the Born charges. A mode's diffusivity sums its couplings to the others by the heat flux, and we gave that sum's delta function a Gaussian's standard deviation of 1.4 meV, which is four spacings of the lower half of the modes. The modes have Bose–Einstein statistics, and the structure is frozen at every temperature. Anharmonicity, the long free paths of sound waves, any electrons' heat and a film's interfaces are left out.", "known_error": "It usually reads low, and it failed its check on films. For about 55 bulk oxide glasses at room temperature, it gave a median 0.8 of the measured value, and 0.65 to 1.1 for eight in ten. About a quarter of those were measured as diffusivities, which we multiplied by our own heat capacities. For 19 oxide and nitride films the median was 0.8 too, but that range was 0.5 to 1.6, and it predicted the changes between one laboratory's films no better than assuming none. In–Zn and In–Ga–Zn oxides read 0.45 to 0.75, and no oxide of Hf or Zr could be checked. Other temperatures are nearly unchecked, and the cold values can be much lower still, as Si₃N₄'s was at 100 K.", "at_300_k_w_per_m_k": 0.718, "along_x_y_and_z_at_300_k_w_per_m_k": [0.74, 0.688, 0.726], "by_temperature_w_per_m_k": {"100 K": 0.391, "150 K": 0.518, "200 K": 0.607, "250 K": 0.67, "300 K": 0.718, "400 K": 0.783, "500 K": 0.823, "600 K": 0.849}}, "dielectric_response": {"method": "Perturbation theory in r²SCAN+rVV10 by our DFT code, on a shifted 2×2×2 mesh, with the ions' part from the harmonic modes at Γ. One soft mode can dominate that part in a cell.", "known_error": "These weren't themselves checked against measurements. In 356 oxide cells both constants were a median 2% above those of a method in VASP, whose static constant erred by about 25% against measured oxides. That one was 1.6 to 1.8 times too high for five of nine films with much La or Zr, and only 0.4 to 0.6 of the four highest measured constants, those of Nb₂O₅, SrTa₂O₆, LaLuO₃ and a bismuth borate.", "electronic_dielectric_constant": 2.79, "static_dielectric_constant": 10.5, "mean_born_charges_e": {"Al": 2.74, "La": 3.9, "O": -1.83, "Si": 3.14, "Sr": 2.48}}, "run_times": ["r²SCAN+rVV10 relaxation, perturbation theory with a field and Allen–Feldman sums in our DFT code (97 atoms): 415 s on 16 vCPUs (AMD EPYC)."]}